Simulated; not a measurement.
{"formula": "NH4Sb(PO4)F·H2O", "space_group": "P-1", "property": "relaxed structure and formation energy", "method": {"name": "r²SCAN+rVV10", "program": "dft", "known_error": "On layered crystals in our tests, it missed measured formation enthalpies by 0.08 eV per atom and volumes by 1.9% on average. Its competing phases and elements may have used any of our builds. Put on one zero, their energies agreed within 0.13 meV per atom in nine of ten, but about one magnetic run in fifty ended in another state."}, "notes": ["A learned potential took the relaxation's first steps, and DFT finished it. No distortion of lower symmetry was looked for, except any that an order of spins or orbitals brings, so the crystal may be unstable against one.", "The values with spin–orbit coupling rest on a further run, with no atom moved. All the others leave it out.", "The hull is built from a list of measured and predicted phases of these elements, in the same method. Most of those were relaxed by a learned potential and then loosely by DFT, which in a few left the potential's cell as it was.", "The formation energy leaves out zero-point energy, which matters with so much hydrogen, and in our tests those of compounds rich in N–H bonds lay 0.06 to 0.19 eV per atom below their measured enthalpies.", "A label such as H1 counts that element's sites, in the structure's order.", "Our list of phases has no other structure of this formula, so none was compared.", "The gap in r²SCAN+rVV10 is typically 20 to 30% too narrow, by our tests."], "caution": "Some of these results are doubtful; see the notes after them.", "values": {"formation_energy_eV_per_atom": -1.443, "energy_above_hull_meV_per_atom": 0, "cohesive_energy_eV_per_atom": 4.13, "band_gap_eV": 4.58, "gap_is_direct": false, "least_direct_gap_eV": 4.82, "density_g_per_cm3": 2.99, "volume_Å3_per_atom": 10.06, "magnetic_order": "none", "formation_energy_with_spin_orbit_eV_per_atom": -1.44, "band_gap_with_spin_orbit_eV": 4.56, "least_direct_gap_with_spin_orbit_eV": 4.78, "dimensions_of_bonding": 2, "is_polar": false, "nearest_neighbours_Å": {"H–O": 0.98, "N–H": 1.02, "P–O": 1.54, "H–F": 1.76, "Sb–F": 1.96}, "neighbours": {"N": "4 H (1 at 1.02, 1 at 1.03 and 2 at 1.04 Å)", "H1": "1 N at 1.02 Å, facing 1 F at 1.93 Å (N–H···F 157°)", "H2, H3 and H6": "1 N at 1.03 to 1.04 Å, facing 1 O at 1.80 to 1.87 Å (N–H···O 161 to 173°)", "H4": "1 O at 0.98 Å, facing 1 O at 1.78 Å (O–H···O 175°)", "H5": "1 O at 0.98 Å, facing 1 F at 1.76 Å (O–H···F 165°)", "Sb": "1 F at 1.96 Å and 4 O at 2.15 to 2.22 Å", "P": "4 O at 1.54 Å", "O1, O2, O3 and O5": "1 P at 1.54 Å and 1 Sb at 2.15 to 2.22 Å (P–O–Sb 121 to 123°)", "O4": "2 H at 0.98 Å (105° apart)", "F": "1 H at 1.76 Å (bonded to another atom) and 1 Sb at 1.96 Å"}, "lowest_mixture_of_other_formulas": [{"formula": "(NH4)2Sb4O2(HPO4)2(PO4)2·H2O", "space_group": "P-1", "share_of_atoms": 0.547, "formation_energy_eV_per_atom": -1.547}, {"formula": "(NH4)2SbF5", "space_group": "P2_1/m", "share_of_atoms": 0.213, "formation_energy_eV_per_atom": -1.366, "structure_is_from": "the Materials Project"}, {"formula": "NH4H2PO4", "space_group": "Fdd2", "share_of_atoms": 0.16, "formation_energy_eV_per_atom": -1.296, "structure_is_from": "the Materials Project"}, {"formula": "H2O", "space_group": "R-3", "share_of_atoms": 0.08, "formation_energy_eV_per_atom": -1.067, "structure_is_from": "the Materials Project"}], "energy_above_that_mixture_meV_per_atom": -13}, "structure": {"cell": {"a": 6.506, "b": 6.502, "c": 8.503, "alpha": 117.1, "beta": 107.19, "gamma": 90.2}, "sites": [["N", "2i", 0.2532, 0.314, 0.4987], ["H", "2i", 0.1311, 0.1738, 0.4081], ["H", "2i", 0.2445, 0.3794, 0.6324], ["H", "2i", 0.2383, 0.4431, 0.4589], ["H", "2i", 0.2264, 0.7263, 0.3305], ["H", "2i", 0.2587, 0.8441, 0.5428], ["H", "2i", 0.4057, 0.266, 0.5022], ["Sb", "2i", 0.2339, 0.2133, 0.9464], ["P", "2i", 0.2514, 0.7512, 0.0007], ["O", "2i", 0.1376, 0.8535, 0.8721], ["O", "2i", 0.1195, 0.7634, 0.1279], ["O", "2i", 0.2663, 0.4942, 0.8739], ["O", "2i", 0.2976, 0.715, 0.4448], ["O", "2i", 0.4812, 0.8918, 0.1285], ["F", "2i", 0.1201, 0.0536, 0.6715]], "relaxed_in": "r²SCAN+rVV10", "before_relaxation": {"source": "a calculated one from the Open Quantum Materials Database", "space_group": "P-1", "cell": {"a": 6.452, "b": 6.459, "c": 8.23, "alpha": 111.57, "beta": 110.94, "gamma": 90.24}, "sites": [["N", "2i", 0.2238, 0.341, 0.4839], ["H", "2i", 0.0917, 0.2509, 0.355], ["H", "2i", 0.1879, 0.3307, 0.5935], ["H", "2i", 0.2525, 0.5089, 0.5009], ["H", "2i", 0.2612, 0.7787, 0.3788], ["H", "2i", 0.3568, 0.901, 0.6052], ["H", "2i", 0.3735, 0.2759, 0.486], ["Sb", "2i", 0.2278, 0.2269, 0.9476], ["P", "2i", 0.2529, 0.7531, 0.0058], ["O", "2i", 0.1146, 0.8691, 0.8759], ["O", "2i", 0.1339, 0.7372, 0.1356], ["O", "2i", 0.2703, 0.5152, 0.876], ["O", "2i", 0.3558, 0.765, 0.4985], ["O", "2i", 0.4902, 0.8921, 0.1325], ["F", "2i", 0.1028, 0.0968, 0.6705]]}}, "notes_on_the_results": {"notes": ["The crystal's relaxation moved far from the starting structure.", "Through its 4 O and 1 F, Sb shares corners with 4 P. Through its 4 O, P shares corners with 4 Sb. That count leaves out N.", "The strongest bonds, judged by their lengths, form layers and separate NH₄ and H₂O groups, and the shortest contact between those is H–F at 1.76 Å. Between atoms other than H it is F–F at 2.62 Å.", "The formation energy is relative to N₂ molecules, H₂ molecules, rhombohedral Sb, black P (measured enthalpies usually start from red P or else from white P, which lies higher), O₂ molecules and F₂ molecules.", "No moments survive from a start with parallel spins.", "The band gap is indirect, from the zone-boundary point k = (0.5, 0.5, −0.5) to the zone-boundary point k = (0, 0, 0.5). The least direct gap lies at the zone-boundary point k = (0.5, 0.5, −0.5). Here k is in the reciprocal axes of the conventional cell."]}, "run_times": {"relaxation_and_ground_state": ["The learned potential PET-MAD, first guess at the structure, which DFT may not use (30 atoms): 23 s on 4 vCPUs (Intel Xeon).", "r²SCAN+rVV10 single point, 2 runs (30 atoms): 4 s (3×3×3 k-mesh) and 9 s (36 k-points, spin-polarised) on 16 vCPUs (AMD EPYC).", "r²SCAN+rVV10 relaxation, 3 runs (30 atoms): from 11 s (36 k-points, 2 steps) to 27 s (36 k-points, 15 steps) on 16 vCPUs, summing to 59 s.", "r²SCAN+rVV10 single point with band energies, 3 runs (30 atoms, 36 k-points): from 5 s (bands at 23 k-points) to 22 s (bands at 151 k-points) on 16 vCPUs, summing to 44 s.", "r²SCAN+rVV10+SOC single point with band energies (30 atoms, 3×3×3 k-mesh, bands at 15 k-points): 14 s on 16 vCPUs (AMD EPYC).", "Together these used 36 vCPU-minutes."]}}